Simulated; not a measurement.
{"formula": "MgSiP0.733As1.267", "space_group": "I-42d", "property": "random alloy", "of": {"alloy": "MgSi(P1-xAsx)2", "x": 0.633}, "method": {"name": "r²SCAN on a special quasirandom cell of 120 atoms, at 0 K and without the entropy of mixing; the gap is HSE06's without spin–orbit coupling, self-consistent on one k-point, plus what a dense mesh adds in the end members, and with degenerate band edges averaged", "program": "The DFT code, and icet 4.0 for the arrangement", "known_error": "In our tests on 14 alloys of tetrahedral semiconductors, the gap (with spin–orbit coupling, where that was calculated) was on average 0.2 eV narrower than the measured one (mostly at low temperature); outside the nitrides the bowing was on average 0.1 eV off, and usually too small; and six alloys' interaction parameters lay on average 0.03 eV from those fitted to phase diagrams, usually above."}, "notes": ["A point with no name holds a band edge of an end member, and in the alloy may lie on a valley's slope.", "The distances are means over each shared site's 4 nearest atoms.", "The formation energy is relative to hcp Mg, diamond Si, black As (not its usual form) and black P (measured enthalpies usually start from red P or else from white P, which lies higher).", "Coordinates of k are in the reciprocal axes of the conventional cell."], "values": {"band_gap_eV": 1.83, "band_gap_with_spin_orbit_eV": 1.8, "gap_type": "direct", "valence_top_at": "Γ", "conduction_bottom_at": "Γ", "gaps_to_the_conduction_edge_at_other_points_eV": {"near k = (0.1, 0, 1)": 2.22}, "bowing_at_this_x_eV": 0.22, "end_members_gaps_in_this_structure_eV": {"MgSiP2": 2.0, "MgSiAs2": 1.81}, "mixing_energy_meV_per_atom": 3.9, "interaction_parameter_eV_per_shared_site": 0.034, "formation_energy_eV_per_atom": -0.456, "density_g_per_cm3": 3.15, "volume_Å3_per_atom": 22.41, "volume_above_vegards_law_percent": -0.1, "mean_nearest_neighbour_distances_Å": {"Mg–P": 2.56, "Mg–As": 2.61, "Si–P": 2.26, "Si–As": 2.35}}, "structure": {"cell": {"a": 5.844, "c": 10.498}, "sites": [["Mg", "4a", 0, 0, 0], ["Si", "4b", 0, 0, 0.5], [{"P": 0.367, "As": 0.633}, "8d", 0.2888, 0.25, 0.125]], "relaxed_in": "r²SCAN", "starting_structure": "one between the relaxed MgSiP2 and MgSiAs2, both begun in the structure of MgSiP2, which is a calculated one from the Open Quantum Materials Database"}, "ground_state": {"method": "r²SCAN", "program": "dft", "energy_above_hull_meV_per_atom": 4}, "notes_on_the_results": {"notes": ["The gap with spin–orbit coupling is HSE06's, less the 0.03 eV that the coupling takes from r²SCAN's gap in this cell.", "The structure is the supercell's average, in MgSiP2's symmetry, and the atoms lie up to 0.14 Å from its sites. A learned potential took the relaxation's first steps, and DFT finished it."]}, "run_times": {"this_property": ["r²SCAN single point, 2 runs (8 atoms): 9 s (245 k-points) and 12 s (75 k-points, spin-polarised) on 4 vCPUs (Intel Xeon).", "r²SCAN relaxation (8 atoms, 75 k-points, 5 steps): 9 s on 4 vCPUs (Intel Xeon 6975P-C).", "r²SCAN single point with band energies, 2 runs (8 atoms, 75 k-points): 7 s (bands at 3 k-points) and 12 s (bands at 59 k-points) on 4 vCPUs (Intel Xeon).", "The learned potential PET-MAD, first guess at the structure, which DFT may not use (8 atoms): 15 s on 4 vCPUs (AMD EPYC).", "r²SCAN single point, 4 runs (8 atoms): from 11 s (75 k-points, spin-polarised) to 23 s (120 k-points) on 4 vCPUs (Intel Xeon), summing to 58 s.", "r²SCAN relaxation (8 atoms, 75 k-points, 5 steps): 10 s on 4 vCPUs (Intel Xeon).", "r²SCAN relaxation (120 atoms, 2×2×2 k-mesh, 4 steps): 2.9 min on 16 vCPUs (Intel Xeon).", "r²SCAN single point with band energies, 4 runs (8 atoms): from 7 s (75 k-points, bands at 11 k-points) to 10 s (75 k-points, bands at 38 k-points) on 4 vCPUs (Intel Xeon), summing to 31 s.", "r²SCAN single point with band energies (120 atoms, 1 k-point, bands at 9 k-points): 96 s on 16 vCPUs (Intel Xeon).", "The learned potential PET-MAD, relaxations of the shaken end members, with the choice of their supercell (120 atoms): 49 s on 4 vCPUs (Intel Xeon).", "HSE06 single point with band energies, 4 runs (8 atoms, bands at 6 k-points): from 11 s (75 k-points) to 34 s (15 k-points) on 16 vCPUs, summing to 83 s.", "icet and the learned potential PET-MAD, search for a special quasirandom structure, and its relaxation to start DFT from (120 atoms): 52 s on 4 vCPUs (Intel Xeon).", "r²SCAN+SOC single point with band energies, 2 runs (8 atoms, 15 k-points, bands at 6 k-points): 11 to 17 s each on 4 vCPUs (Intel Xeon).", "r²SCAN+SOC single point with band energies (120 atoms, 1 k-point, bands at 1 k-point): 85 s on 16 vCPUs (Intel Xeon).", "HSE06 single point with unfolded bands (120 atoms, 1 k-point, bands at 3 k-points): 25 min on 32 vCPUs (Intel Xeon).", "Together these used 16 vCPU-hours.", "Its runs, timed or not, include those on its pure end members."]}}